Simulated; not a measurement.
{"formula": "MnSeO3", "space_group": "Pnma", "property": "electric field gradients and quadrupole couplings", "method": {"name": "r²SCAN+U (U = 1.7 eV on Mn)", "program": "dft", "known_error": "In our tests on 74 crystals, none a known magnet or with a U, 83 quadrupole couplings lay typically 10% from the measured ones, but small ones can be far off, and in four salts with nearly degenerate d orbitals Fe's Mössbauer splittings were mostly 1.6 to 3 times too large."}, "notes": ["The gradients are for atoms at rest. Vzz is the tensor's principal value of largest size. A coupling is the size of eQVzz/h, for the isotope's tabulated quadrupole moment Q (Stone, IAEA, INDC(NDS)-0833, 2021). A site's number counts its element's sites in the structure's order.", "The gradients are those of the magnetic state, whose order, uneven filling of the orbitals or slight distortion can give a site a gradient or an asymmetry that the structure's symmetry forbids. Where it makes a site's atoms differ, the largest is given. An NQR line leaves out the hyperfine field of that order, which would split it.", "The remaining notes are on the crystal's structure and ground state.", "A real form can lie above another if it is made at high pressure or temperature. DFT can also misrank two forms, as r²SCAN puts rutile above anatase, and hcp Co above bcc.", "In our tests on oxides of divalent Mn or Ni, the gap in r²SCAN with a U was mostly too narrow, by up to 1.8 eV.", "r²SCAN+U can choose the wrong magnetic order, or give one to a crystal that really has none."], "values": {"sites": {"Mn": {"Vzz_1e21_V_per_m2": -2.68, "asymmetry": 0.58, "Vzz_axis": "at 15° to its shortest bond (to O)", "isotope": "55Mn", "quadrupole_coupling_size_MHz": 21.4, "highest_NQR_line_MHz": 6.06}, "Se": {"Vzz_1e21_V_per_m2": -36.2, "asymmetry": 0.08}, "O1": {"Vzz_1e21_V_per_m2": 13.4, "asymmetry": 0.48, "isotope": "17O", "quadrupole_coupling_size_MHz": 8.32, "highest_NQR_line_MHz": 2.4}, "O2": {"Vzz_1e21_V_per_m2": 13.1, "asymmetry": 0.46, "isotope": "17O", "quadrupole_coupling_size_MHz": 8.09, "highest_NQR_line_MHz": 2.33}}}, "structure": {"cell": {"a": 6.115, "b": 7.88, "c": 5.153}, "sites": [["Mn", "4a", 0, 0, 0], ["Se", "4c", 0.0258, 0.25, 0.4823], ["O", "4c", 0.077, 0.25, 0.8097], ["O", "8d", 0.1804, 0.0828, 0.3673]], "relaxed_in": "r²SCAN+U (U = 1.7 eV on Mn)", "starting_structure": "a calculated one from the Materials Project"}, "ground_state": {"method": "r²SCAN+U", "program": "dft", "energy_above_hull_meV_per_atom": 10, "magnetic_order": "antiferromagnetic"}, "notes_on_the_results": {"notes": ["By Löwdin's projections, Mn's d orbitals hold 5.20 electrons, and dxy + dx²−y² − (dxz + dyz)/2 − dz² is −0.01, with z along the axis of Vzz. These counts move charge from anions to cations, so they compare only between sites with like neighbours, and to about 0.03 electron. A positive imbalance makes Vzz more positive, but uneven p orbitals, which aren't counted, often outweigh it.", "The remaining notes are on the crystal's structure and ground state.", "The crystal lies 10 meV per atom above another structure of this formula, a measured one (COD 7008301) in space group P2_1/c."]}, "run_times": {"this_property": ["r²SCAN+U single point with electric field gradients (20 atoms, 160 k-points, spin-polarised): 27 s on 16 vCPUs (AMD EPYC).", "r²SCAN+U single point (20 atoms, 160 k-points, spin-polarised): 39 s on 16 vCPUs (AMD EPYC).", "Together these used 18 vCPU-minutes."]}}